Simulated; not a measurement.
{"formula": "C18H24CdN10O6", "space_group": "P-1", "property": "orbital make-up of the electronic states", "method": {"name": "r²SCAN+rVV10, with Löwdin's projections of the states", "program": "our DFT code", "known_error": "In our tests on 61 crystals, our DFT code and VASP agreed within 0.05 eV on a centre and 1 point on a share nine times in ten, but another choice of orbitals often changes a share by 10 to 60% of itself, and typically moves a centre by 0.1 eV, or by 0.3 for an early metal's d and 0.7 for a metal's p."}, "notes": ["Our DFT code projects the states on free atoms' orbitals, made orthogonal by Löwdin's method, and our own script averages over energy, so counts and shares are approximate.", "A shell's centre is the mean energy of the middle 80% of its filled states, over all its element's atoms, and its marks are the means around their 10% and 90% points. Its count includes its share of the bonds, so a formally empty shell has one too.", "What a shell has below the lowest energy that is counted, as in the 2s bands of N, O and F, is left out, so its count can be short.", "In our tests against measurement (in arXiv:1505.05245 and arXiv:2007.11150), r²SCAN put the d states of Zn and Cd 1.6 to 3.2 eV too high.", "Energies are from the valence-band top, and states are counted down to −12 eV, or −17 for Cd 4d. A shell may have gaps between its marks, so its centre is a mean and needn't be a level. Weight in a distant band can pull a mark far out, and the centre too.", "The shares of the highest filled and the lowest empty state are means over any states that are degenerate with them. Those within 0.3 eV can differ, since a flatter band nearby can outweigh that state.", "The rest of the states lies in shells that aren't named, such as most elements' outer s, or in no orbital, as between the atoms. Most metals' empty p shells aren't projected on, so their neighbours' counts and shares take in part of that weight.", "The remaining notes are on the crystal's structure and ground state.", "The gap in r²SCAN+rVV10 is typically 20 to 30% too narrow, by our tests."], "structure": {"cell": {"a": 7.769, "b": 9.169, "c": 9.436, "alpha": 61.1, "beta": 74.18, "gamma": 67.22}, "sites": [["Cd", "1a", 0, 0, 0], ["C", "2i", 0.0084, 0.277, 0.2991], ["C", "2i", 0.0251, 0.197, 0.5917], ["C", "2i", 0.0446, 0.5806, 0.1422], ["C", "2i", 0.199, 0.2417, 0.5639], ["C", "2i", 0.2229, 0.8268, 0.46], ["C", "2i", 0.2296, 0.8789, 0.2975], ["C", "2i", 0.2374, 0.4418, 0.835], ["C", "2i", 0.2407, 0.2718, 0.9231], ["C", "2i", 0.2467, 0.5333, 0.1554], ["O", "2i", 0.3152, 0.7995, 0.7783], ["O", "2i", 0.3312, 0.9106, 0.931], ["O", "2i", 0.4539, 0.1004, 0.2687], ["N", "2i", 0.0563, 0.5347, 0.7938], ["N", "2i", 0.0607, 0.779, 0.5293], ["N", "2i", 0.0652, 0.2588, 0.9369], ["N", "2i", 0.0748, 0.8651, 0.2662], ["N", "2i", 0.3984, 0.8693, 0.8119], ["H", "2i", 0.0428, 0.7828, 0.7499], ["H", "2i", 0.1608, 0.2319, 0.2857], ["H", "2i", 0.1749, 0.3829, 0.495], ["H", "2i", 0.2661, 0.599, 0.2178], ["H", "2i", 0.2436, 0.2028, 0.68], ["H", "2i", 0.3128, 0.1776, 0.4956], ["H", "2i", 0.3201, 0.5793, 0.0333], ["H", "2i", 0.3102, 0.3932, 0.2194], ["H", "2i", 0.3119, 0.8228, 0.5326], ["H", "2i", 0.3339, 0.9271, 0.2022], ["H", "2i", 0.3424, 0.5065, 0.7988], ["H", "2i", 0.3574, 0.1597, 0.9762]], "relaxed_in": "r²SCAN+rVV10", "starting_structure": "a measured one from the Crystallography Open Database"}, "values": {"filled_shells": {"Cd 4d": {"electrons_per_atom": 10.0, "centre_eV": -6.42, "lower_mark_eV": -7.1, "upper_mark_eV": -5.1}, "C 2p": {"electrons_per_atom": 2.8, "centre_eV": -5.03, "lower_mark_eV": -9.0, "upper_mark_eV": -0.6}, "O 2p": {"electrons_per_atom": 4.5, "centre_eV": -3.33, "lower_mark_eV": -8.5, "upper_mark_eV": -0.7}, "N 2p": {"electrons_per_atom": 3.1, "centre_eV": -5.18, "lower_mark_eV": -9.8, "upper_mark_eV": -1.5}, "H 1s": {"electrons_per_atom": 0.6, "centre_eV": -5.49, "lower_mark_eV": -8.8, "upper_mark_eV": -3.7}}, "shares_within_0.3_eV_of_the_valence_band_top_percent": {"C 2p": 74, "O 2p": 16, "N 2p": 7, "H 1s": 3, "the rest": 1}, "shares_within_0.3_eV_of_the_conduction_band_bottom_percent": {"O 2p": 53, "N 2p": 37, "C 2p": 2, "H 1s": 2, "the rest": 6}, "shares_of_the_highest_filled_state_percent": {"C 2p": 87, "N 2p": 8, "H 1s": 3, "O 2p": 1, "the rest": 1}, "shares_of_the_lowest_empty_state_percent": {"O 2p": 52, "N 2p": 37, "C 2p": 3, "H 1s": 2, "the rest": 6}}, "ground_state": {"method": "r²SCAN+rVV10", "program": "our DFT code", "energy_above_hull_meV_per_atom": 298, "magnetic_order": "none"}, "notes_on_the_results": {"notes": ["The remaining notes are on the crystal's structure and ground state.", "Its volume ends 5% smaller than in the measured structure from which it began. The calculation leaves out thermal and zero-point expansion."]}, "run_times": {"this_property": ["Our DFT code, r²SCAN+rVV10 single point with density of states (59 atoms, 48 k-points, 448-point k-mesh for the density of states): 2.5 min on 16 vCPUs (AMD EPYC)."]}}